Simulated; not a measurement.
{"formula": "Cu2CdSiTe2S2", "space_group": "Fmm2", "property": "point defect", "of": {"defect": "Al on Si's site"}, "method": {"name": "r²SCAN supercell at one k-point, searched from several starting structures in PBEsol, corrected for its size, and set against HSE06's band edges", "program": "VASP 6.6.1, with our DFT code for the band edges and the permittivity, and pydefect 0.10.1 for the correction", "known_error": "Twenty-four acceptors' levels were 0.26 eV from measured ones on average, and mostly too deep; formation energies were 0.5 eV off for Schottky and Frenkel pairs, nearly all in halides, and a like calculation of neutral oxygen vacancies was 0.8 eV off."}, "notes": ["Charges from +1 to −1 were calculated, in a supercell of 48 atoms whose images lie 10.7 Å apart. There, at one mean-value k-point, away from Γ, VASP relaxed eight defect structures with PBEsol, and then, with r²SCAN, the best at each charge that the defect held. A relaxation stops, often at its first step in the second functional, once it is predicted to gain under 4 meV more in the first or 8 meV in the second, and that gain is counted. One that runs out of steps may have up to 50 meV left. The size correction (after Kumagai and Oba) uses a static permittivity of 10.9 to 12.3 by axis.", "Only the nearest neighbours are listed, so longer bonds may be left out.", "The remaining notes are on the crystal's structure and ground state.", "r²SCAN puts Cu's and Ag's filled d levels too high, so such a compound's gap is typically 0.6 to 1.1 eV too narrow, and can close."], "caution": "Some of these results are doubtful; see the notes after them.", "structure": {"cell": {"a": 8.194, "b": 8.265, "c": 11.006}, "sites": [["Cu", "8b", 0.25, 0.25, 0], ["Cd", "4a", 0, 0, 0.2079], ["Si", "4a", 0, 0, 0.7114], ["Te", "8c", 0, 0.231, 0.859], ["S", "8d", 0.2143, 0, 0.5947]], "relaxed_in": "r²SCAN", "starting_structure": "a calculated one from the Open Quantum Materials Database"}, "values": {"host_band_gap_eV": 1.17, "stable_charges": [0, -1], "transition_levels": [{"charges": "0/-1", "above_valence_band_eV": 0.05, "below_conduction_band_eV": 1.12, "kind": "shallow acceptor"}], "formation_energy_with_fermi_level_at_valence_band_top_eV": {"0": 0.96, "-1": 1.01}, "formation_energy_with_fermi_level_in_mid_gap_eV": 0.42, "growth_for_these_energies": {"favours_the_defect": "most", "chemical_potentials_from_elements_at_0_K_eV": {"Al": -1.86, "Si": -0.28}, "in_equilibrium_with": ["the phases into which the crystal would decompose, in its place", "solid Cu₄Si from our own calculations", "solid SiS₂ from the Materials Project", "solid Cu₅Si₂S₇ (structure by analogy)", "solid CuAlS₂ from the Materials Project"]}}, "ground_state": {"method": "r²SCAN", "program": "our DFT code", "energy_above_hull_meV_per_atom": 77, "magnetic_order": "none"}, "notes_on_the_results": {"notes": ["Aligned by the mean electrostatic potential, HSE06's valence-band top lies 0.47 eV below r²SCAN's, and its conduction-band bottom 0.06 eV above r²SCAN's, whose gap is 0.64 eV with the supercell's settings. These values leave out spin–orbit coupling, which narrows the ground state's gap by 0.02 eV. Unless it is said below, a deep level stays put while those edges move, so its depth changes by that edge's shift.", "The level (0/−1) is shallow: no deeper state of its hole was found by a search that began in PBEsol, and a hydrogen-like model with a calculated band mass of 0.53 free-electron masses binds it by roughly 0.052 eV.", "At a charge of −1, it has 2 S at 2.27 Å and 2 Te at 2.58 Å, where Si had 2 S at 2.18 Å and 2 Te at 2.51 Å.", "These energies put the crystal 77 meV per atom above its competing phases of other formulas, so it is taken as level with them, which narrows the chemical potentials' range or fixes them.", "With the Fermi level less than 0.16 eV below the conduction-band bottom its energy is below zero, so it would form until it had pushed the Fermi level back. No growth is in equilibrium with so unstable a crystal. Its own atoms' chemical potentials are on average 0.08 eV higher than those that are used, and one element's may be many times that, which would shift the formation energies, but not the levels."]}, "run_times": {"this_property": ["Our DFT code, r²SCAN single point (8 atoms, 4×4×4 k-mesh): 12 s on 4 vCPUs (AMD EPYC).", "Our DFT code, HSE06 single point with band energies (8 atoms, 75 k-points, bands at 1 k-point): 56 s on 16 vCPUs (AMD EPYC).", "Our DFT code, r²SCAN single point with band energies (8 atoms, 5×5×5 k-mesh, bands at 4 k-points): 17 s on 4 vCPUs (AMD EPYC).", "Our DFT code, r²SCAN DFPT Γ-point phonons, permittivity and Born charges with their ground state (8 atoms, 200 k-points, further k-points of its own for the field's response): 84 s on 16 vCPUs (AMD EPYC).", "pydefect, finite-size charge corrections, 7 runs: 2 to 3 s each on 4 vCPUs (AMD EPYC), summing to 15 s.", "Its runs, timed or not, include those on the perfect crystal, and any on an element, but not those behind its hull of competing phases."]}}